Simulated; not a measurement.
{"formula": "IrTe7Cl7", "space_group": "P-1", "property": "orbital make-up of the electronic states", "method": {"name": "r²SCAN+rVV10, with Löwdin's projections of the states", "program": "our DFT code", "known_error": "In our tests on 61 crystals, our DFT code and VASP agreed within 0.05 eV on a centre and 1 point on a share nine times in ten, but another choice of orbitals often changes a share by 10 to 60% of itself, and typically moves a centre by 0.1 eV, or by 0.3 for an early metal's d and 0.7 for a metal's p."}, "notes": ["Our DFT code projects the states on free atoms' orbitals, made orthogonal by Löwdin's method, and our own script averages over energy, so counts and shares are approximate.", "A shell's centre is the mean energy of the middle 80% of its filled states, over all its element's atoms, and its marks are the means around their 10% and 90% points. Its count includes its share of the bonds, so a formally empty shell has one too.", "Energies are from the valence-band top, and states are counted down to −12 eV, or −17 for Te 5s, Te 5p and Cl 3p. A shell may have gaps between its marks, so its centre is a mean and needn't be a level. Weight in a distant band can pull a mark far out, and the centre too.", "The shares of the highest filled and the lowest empty state are means over any states that are degenerate with them. Those within 0.3 eV can differ, since a flatter band nearby can outweigh that state.", "The rest of the states lies in shells that aren't named, such as most elements' outer s, or in no orbital, as between the atoms. Most metals' empty p shells aren't projected on, so their neighbours' counts and shares take in part of that weight.", "These states are calculated without spin–orbit coupling, which would split Ir 5d and Te 5p.", "The remaining notes are on the crystal's structure and ground state.", "With spin–orbit coupling a gap in r²SCAN+rVV10 is usually too narrow, so it needn't be nearer the real one than the gap without."], "caution": "The crystal's structure or ground state is in some doubt; see the notes after the results.", "structure": {"cell": {"a": 9.197, "b": 10.013, "c": 11.305, "alpha": 69.13, "beta": 67.23, "gamma": 66.54}, "sites": [["Ir", "2i", 0.0751, 0.1499, 0.3379], ["Te", "2i", 0.0459, 0.6522, 0.5172], ["Te", "2i", 0.0575, 0.6528, 0.8472], ["Te", "2i", 0.0705, 0.1572, 0.7007], ["Te", "2i", 0.1977, 0.9433, 0.5339], ["Te", "2i", 0.2138, 0.9405, 0.197], ["Te", "2i", 0.3466, 0.2371, 0.2236], ["Te", "2i", 0.356, 0.6957, 0.3812], ["Cl", "2i", 0.0149, 0.1549, 0.0222], ["Cl", "2i", 0.1968, 0.5163, 0.183], ["Cl", "2i", 0.2145, 0.4474, 0.715], ["Cl", "2i", 0.327, 0.6702, 0.7891], ["Cl", "2i", 0.3366, 0.263, 0.4621], ["Cl", "2i", 0.3527, 0.2591, -0.0029], ["Cl", "2i", 0.4557, 0.0376, 0.7713]], "relaxed_in": "r²SCAN+rVV10", "starting_structure": "a calculated one from the Materials Project"}, "values": {"filled_shells": {"Ir 5d": {"electrons_per_atom": 8.1, "centre_eV": -2.53, "lower_mark_eV": -4.8, "upper_mark_eV": -1.1}, "Te 5s": {"electrons_per_atom": 1.9, "centre_eV": -10.98, "lower_mark_eV": -14.0, "upper_mark_eV": -5.3}, "Te 5p": {"electrons_per_atom": 3.6, "centre_eV": -3.29, "lower_mark_eV": null, "upper_mark_eV": -0.6}, "Cl 3p": {"electrons_per_atom": 5.4, "centre_eV": -2.67, "lower_mark_eV": -5.1, "upper_mark_eV": -1.3}}, "shares_within_0.3_eV_of_the_valence_band_top_percent": {"Te 5p": 75, "Cl 3p": 17, "Te 5s": 3, "Ir 5d": 3, "the rest": 2}, "shares_within_0.3_eV_of_the_conduction_band_bottom_percent": {"Te 5p": 77, "Cl 3p": 12, "Te 5s": 3, "Ir 5d": 2, "the rest": 5}, "shares_of_the_highest_filled_state_percent": {"Te 5p": 78, "Cl 3p": 16, "Te 5s": 3, "Ir 5d": 1, "the rest": 3}, "shares_of_the_lowest_empty_state_percent": {"Te 5p": 77, "Cl 3p": 12, "Te 5s": 4, "Ir 5d": 2, "the rest": 6}}, "ground_state": {"method": "r²SCAN+rVV10", "program": "our DFT code", "energy_above_hull_meV_per_atom": 0, "magnetic_order": "none"}, "notes_on_the_results": {"notes": ["Part of Te 5p lies far down, among the s bands, which pull its lower mark down to −7.5 eV, so that isn't given as a value.", "The remaining notes are on the crystal's structure and ground state.", "The ground state's band edges weren't searched for again with spin–orbit coupling, so its gap with that may be too wide.", "In our tests on crystals of molecules, so narrow a gap in r²SCAN+rVV10 was typically 25 to 40% narrower than HSE06's."]}, "run_times": {"this_property": ["Our DFT code, r²SCAN+rVV10 single point with density of states (30 atoms, 3×3×3 k-mesh, 294-point k-mesh for the density of states): 6.4 min on 16 vCPUs (Intel Xeon)."]}}